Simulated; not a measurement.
{"formula": "Mg(VO)4(PO4)4", "space_group": "P1", "property": "band gap", "method": {"name": "HSE06, without phonons or spin–orbit coupling", "program": "dft", "known_error": "In our tests on seven magnetic oxides of Ti or V, HSE06's gap was 0.9 to 2.2 eV wider than the measured one."}, "notes": ["The least direct gap is taken within one spin.", "HSE06's band edges were sought on its k-mesh, at points where the ground state's bands lie at or near their edges, and where its own levels pointed to a narrower gap. So a place that symmetry doesn't fix is usually taken from those bands, and is only rough.", "HSE06 can hold up moments and open a false gap in a compound that is really a metal, as many with one d electron or a mixed valence are.", "Coordinates of k are in the reciprocal axes of the conventional cell.", "The remaining notes are on the crystal's structure and ground state.", "r²SCAN+U can choose the wrong magnetic order, or give one to a crystal that really has none.", "A U can give moments to a compound with one d electron that really has none, as it does the metal SrVO₃, and VO₂, whose ions really pair."], "caution": "The crystal's structure or ground state is in some doubt; see the notes after the results.", "structure": {"cell": {"a": 5.125, "b": 7.371, "c": 10.141, "alpha": 69.65, "beta": 88.53, "gamma": 69.73}, "sites": [["Mg", "1a", -0.0025, -0.0034, -0.0019], ["V", "1a", 0.3752, 0.2984, 0.9698], ["V", "1a", 0.378, 0.7869, 0.7199], ["V", "1a", 0.4852, 0.8059, 0.2448], ["V", "1a", 0.9652, 0.3022, 0.455], ["P", "1a", 0.1045, 0.5844, 0.1628], ["P", "1a", 0.7263, 0.0864, 0.7391], ["P", "1a", 0.8084, 0.0904, 0.2551], ["P", "1a", 0.9942, 0.5615, 0.6639], ["O", "1a", 0.0331, 0.9398, 0.8], ["O", "1a", 0.0683, 0.4264, 0.5758], ["O", "1a", 0.0644, 0.4346, 0.8206], ["O", "1a", 0.1033, 0.9324, 0.2837], ["O", "1a", 0.1388, 0.4541, 0.0715], ["O", "1a", 0.1511, 0.4435, 0.3191], ["O", "1a", 0.1486, 0.7189, 0.6234], ["O", "1a", 0.2084, 0.0813, 0.5246], ["O", "1a", 0.3093, 0.7024, 0.1235], ["O", "1a", 0.3171, 0.0789, 0.0359], ["O", "1a", 0.4572, 0.5903, 0.8633], ["O", "1a", 0.5356, 0.9603, 0.7608], ["O", "1a", 0.5913, 0.9938, 0.3107], ["O", "1a", 0.6215, 0.5932, 0.3777], ["O", "1a", 0.6558, 0.2055, 0.842], ["O", "1a", 0.6782, 0.6971, 0.6289], ["O", "1a", 0.7042, 0.2276, 0.5866], ["O", "1a", 0.736, 0.1995, 0.0906], ["O", "1a", 0.7898, 0.2565, 0.3188], ["O", "1a", 0.8159, 0.7644, 0.1255]], "relaxed_in": "r²SCAN+U (U = 1 eV on V)", "starting_structure": "a calculated one from the Materials Project"}, "values": {"band_gap_eV": 1.6, "gap_type": "indirect", "valence_top_at": "zone-boundary point k = (0.5, 0.5, 0)", "conduction_bottom_at": "zone-boundary point k = (0, 0.5, 0.5)", "least_direct_gap_eV": 2.02, "least_direct_gap_at": "near k = (0.18, 0.29, 0.47)", "sizes_of_the_largest_moments_within_atomic_spheres_μB": {"V": 0.73, "O": 0.1}}, "ground_state": {"method": "r²SCAN+U", "program": "dft", "energy_above_hull_meV_per_atom": 40, "band_gap_eV": 0.22, "magnetic_order": "ferromagnetic", "kind_of_order_is_decided_in_this_method": false}, "notes_on_the_results": {"notes": ["Both edges belong to the majority spin.", "The remaining notes are on the crystal's structure and ground state.", "The magnetic order is undecided, since the lowest states are too close to rank with confidence."]}, "run_times": {"this_property": ["HSE06 single point with band energies, 2 runs (29 atoms, 24 k-points, spin-polarised): 1.7 min (bands at 8 k-points) and 1.8 min (bands at 14 k-points) on 16 vCPUs (AMD EPYC)."]}}